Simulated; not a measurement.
{"formula": "Nb5Al2C3", "space_group": "R-3m", "property": "Bader charges", "method": {"name": "r²SCAN, with Bader's analysis of the density", "program": "our DFT code", "known_error": "In our tests on over 100 crystals, our DFT code's and VASP's mean charges of an element differed by 0.01 e in the median, and by about 0.3 e at most, in perchlorates, where our DFT code's match a calculation with all the electrons."}, "notes": ["Sites are numbered by element in the order of the structure's list, and are given only where an element's atoms differ by 0.05 e or more.", "A Bader charge is not an oxidation state: in a salt it's usually smaller, and in an alloy it also counts how the atoms share the space.", "Our own script averages the atoms' charges, and gives any maximum of the density on a bond between two like atoms of a non-metal or metalloid to those atoms.", "Electrons between the atoms, as in an electride, count as an atom's unless the density has a maximum there."], "values": {"mean_charges_e": {"Nb": 1.2, "Al": -0.25, "C": -1.83}, "charges_of_unlike_sites_e": {"Nb1": 1.83, "Nb2": 1.06, "Nb3": 1.02}, "mean_basin_volumes_Å3": {"Nb": 13.9, "Al": 17.9, "C": 11.1}}, "structure": {"cell": {"a": 3.11, "c": 49.724}, "sites": [["Nb", "3a", 0, 0, 0], ["Nb", "6c", 0, 0, 0.1917], ["Nb", "6c", 0, 0, 0.2817], ["Al", "6c", 0, 0, 0.0966], ["C", "3b", 0, 0, 0.5], ["C", "6c", 0, 0, 0.3599]], "relaxed_in": "r²SCAN", "starting_structure": "a calculated one, made by putting other elements into a structure from the Materials Project or the Crystallography Open Database and relaxing it with the learned potential PET-OMat"}, "ground_state": {"method": "r²SCAN", "program": "our DFT code", "energy_above_hull_meV_per_atom": 0, "magnetic_order": "none"}, "run_times": {"this_property": ["Our DFT code, r²SCAN single point with Bader charges (10 atoms, 676 k-points): 25 s on 4 vCPUs (AMD EPYC)."]}}